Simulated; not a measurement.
{"formula": "Cu5Au", "space_group": "Cmmm", "property": "Bader charges", "method": {"name": "r²SCAN, with Bader's analysis of the density", "program": "our DFT code", "known_error": "In our tests on over 100 crystals, our DFT code's and VASP's mean charges of an element differed by 0.01 e in the median, and by about 0.3 e at most, in perchlorates, where our DFT code's match a calculation with all the electrons."}, "notes": ["Sites are numbered by element in the order of the structure's list, and are given only where an element's atoms differ by 0.05 e or more.", "A Bader charge is not an oxidation state: in a salt it's usually smaller, and in an alloy it also counts how the atoms share the space.", "Our own script averages the atoms' charges, and gives any maximum of the density on a bond between two like atoms of a non-metal or metalloid to those atoms.", "Electrons between the atoms, as in an electride, count as an atom's unless the density has a maximum there.", "The values leave out spin–orbit coupling."], "structure": {"cell": {"a": 3.688, "b": 11.039, "c": 3.689}, "sites": [["Cu", "2a", 0, 0, 0], ["Cu", "4i", 0, 0.3276, 0], ["Cu", "4j", 0, 0.1725, 0.5], ["Au", "2c", 0.5, 0, 0.5]], "relaxed_in": "r²SCAN", "starting_structure": "a calculated one from the Alexandria database"}, "values": {"mean_charges_e": {"Cu": 0.12, "Au": -0.59}, "charges_of_unlike_sites_e": {"Cu1": 0.21, "Cu2": 0.09, "Cu3": 0.1}, "mean_basin_volumes_Å3": {"Cu": 11.4, "Au": 18.0}}, "ground_state": {"method": "r²SCAN", "program": "our DFT code", "energy_above_hull_meV_per_atom": 8, "magnetic_order": "none"}, "run_times": {"this_property": ["Our DFT code, r²SCAN single point with Bader charges (6 atoms, 1,200 k-points): 29 s on 4 vCPUs (AMD EPYC)."]}}